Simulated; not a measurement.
{"formula": "CaMn2O4", "space_group": "Cmcm", "property": "altermagnetism and spin splitting", "method": {"name": "r²SCAN+U (U = 1.7 eV on Mn)", "program": "dft", "known_error": "Its classing of a given order agreed with a second analysis for all 137 antiferromagnets in our tests, so it is as sure as the calculated order and structure."}, "notes": ["In the calculated order, spins are opposed in all of the Mn–Mn pairs at 3.02 Å and in none at 3.05 Å. The real crystal's pattern can be another.", "The remaining notes are on the crystal's structure and ground state.", "In our tests on oxides, the gap in r²SCAN with a U missed measured ones by 0.5 eV on average, and was about as often too wide as too narrow.", "r²SCAN+U can choose the wrong magnetic order, or give one to a crystal that really has none."], "values": {"is_altermagnet": false, "largest_spin_moment_within_a_sphere_μB": 3.31, "best_other_order_less_best_altermagnet_meV_per_magnetic_atom": -26}, "measured": ["Measured on CaMn2O4 (orthorhombic, Pbcm): ordered moment 3.6 μB (for Mn, 4.2 K)."], "structure": {"cell": {"a": 3.11, "b": 9.983, "c": 9.628}, "sites": [["Ca", "4c", 0, 0.1007, 0.25], ["Mn", "8f", 0, 0.3618, 0.0677], ["O", "4a", 0, 0, 0], ["O", "4c", 0, 0.4319, 0.25], ["O", "8f", 0, 0.2768, 0.6067]], "relaxed_in": "r²SCAN+U (U = 1.7 eV on Mn)", "starting_structure": "a calculated one from the Materials Project"}, "ground_state": {"method": "r²SCAN+U", "program": "dft", "energy_above_hull_meV_per_atom": 47, "magnetic_order": "antiferromagnetic"}, "notes_on_the_results": {"notes": ["It isn't an altermagnet, since a translation takes one spin's atoms to the other's, which makes the two spins' bands the same at every k-point. Of the orders that were searched, the best altermagnet lies 26 meV per Mn higher. That compares the best order of each sort on the structure and k-points of the search's rougher runs, and so leaves out what each gains by relaxing.", "The remaining notes are on the crystal's structure and ground state.", "The crystal lies 47 meV per atom above another structure of this formula, a measured one (COD 9012372) in space group Pbcm."]}}